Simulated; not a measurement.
{"formula": "Ba5SiO4Br6", "space_group": "C2/c", "property": "electric field gradients and quadrupole couplings", "method": {"name": "r²SCAN+rVV10", "program": "dft", "known_error": "In our tests on 74 crystals, 83 quadrupole couplings of various elements lay typically 10% from the measured ones, and within 25% four times in five, though small ones can be far off."}, "notes": ["The gradients are for atoms at rest. Vzz is the tensor's principal value of largest size. A coupling is the size of eQVzz/h, for the isotope's tabulated quadrupole moment Q (Stone, IAEA, INDC(NDS)-0833, 2021). A site's number counts its element's sites in the structure's order.", "The remaining notes are on the crystal's structure and ground state.", "The gap in r²SCAN+rVV10 is typically 20 to 30% too narrow, by our tests."], "caution": "Some of these results are doubtful; see the notes after them.", "values": {"sites": {"Ba1": {"Vzz_1e21_V_per_m2": 12.8, "asymmetry": 0.66, "isotope": "137Ba", "quadrupole_coupling_size_MHz": 73.3, "highest_NQR_line_MHz": 39.2}, "Ba2": {"Vzz_1e21_V_per_m2": -11.9, "asymmetry": 0.53, "isotope": "137Ba", "quadrupole_coupling_size_MHz": 68.1, "highest_NQR_line_MHz": 35.6}, "Ba3": {"Vzz_1e21_V_per_m2": -9.69, "asymmetry": 0.5, "isotope": "137Ba", "quadrupole_coupling_size_MHz": 55.3, "highest_NQR_line_MHz": 28.8}, "Si": {"Vzz_1e21_V_per_m2": -1.45, "asymmetry": 0.08}, "O1": {"Vzz_1e21_V_per_m2": 3.52, "asymmetry": 0.06, "isotope": "17O", "quadrupole_coupling_size_MHz": 2.18, "highest_NQR_line_MHz": 0.653}, "O2": {"Vzz_1e21_V_per_m2": 3.15, "asymmetry": 0.32, "isotope": "17O", "quadrupole_coupling_size_MHz": 1.95, "highest_NQR_line_MHz": 0.573}, "Br1": {"Vzz_1e21_V_per_m2": -5.84, "asymmetry": 0.79, "Vzz_axis": "towards a neighbouring Br", "isotope": "79Br", "quadrupole_coupling_size_MHz": 43.6, "highest_NQR_line_MHz": 24.0}, "Br2": {"Vzz_1e21_V_per_m2": -8.38, "asymmetry": 0.12, "Vzz_axis": "at 62° to its shortest bond (to Ba)", "isotope": "79Br", "quadrupole_coupling_size_MHz": 62.5, "highest_NQR_line_MHz": 31.3}, "Br3": {"Vzz_1e21_V_per_m2": -4.86, "asymmetry": 0.41, "Vzz_axis": "at 39° to its shortest bond (to Ba)", "isotope": "79Br", "quadrupole_coupling_size_MHz": 36.3, "highest_NQR_line_MHz": 18.6}, "Br4": {"Vzz_1e21_V_per_m2": 3.29, "asymmetry": 0.83, "Vzz_axis": "at 81° to its shortest bond (to Ba)", "isotope": "79Br", "quadrupole_coupling_size_MHz": 24.5, "highest_NQR_line_MHz": 13.6}}}, "structure": {"cell": {"a": 9.69, "b": 15.154, "c": 12.073, "beta": 105.18}, "sites": [["Ba", "4e", 0, 0.7095, 0.25], ["Ba", "8f", 0.0501, 0.122, 0.4839], ["Ba", "8f", 0.1598, 0.4242, 0.1349], ["Si", "4e", 0, 0.9251, 0.25], ["O", "8f", 0.0773, 0.0195, 0.8658], ["O", "8f", 0.1185, 0.1402, 0.7158], ["Br", "4c", 0.25, 0.25, 0], ["Br", "4e", 0, 0.2564, 0.25], ["Br", "8f", 0.134, 0.3496, 0.5507], ["Br", "8f", 0.1879, 0.4678, 0.8675]], "relaxed_in": "r²SCAN+rVV10", "starting_structure": "a calculated one from the Materials Project"}, "ground_state": {"method": "r²SCAN+rVV10", "program": "dft", "energy_above_hull_meV_per_atom": 0, "magnetic_order": "none"}, "notes_on_the_results": {"notes": ["By Löwdin's projections, Br1's p orbital along the axis of Vzz holds 1.83 electrons, and the two across it 1.79 each on average; Br2's p orbital along the axis of Vzz holds 1.87 electrons, and the two across it 1.81 each on average; Br3's p orbital along the axis of Vzz holds 1.83 electrons, and the two across it 1.79 each on average. These counts move charge from anions to cations, so they compare only between sites with like neighbours, and to about 0.03 electron. In our tests an imbalance of under 0.2 electron followed the gradient poorly.", "Where the asymmetry is near 1, Vzz's sign and axis say little."]}, "run_times": {"this_property": ["r²SCAN+rVV10 single point with electric field gradients (32 atoms, 45 k-points): 22 s on 16 vCPUs (AMD EPYC).", "r²SCAN+rVV10 single point (32 atoms, 45 k-points): 36 s on 16 vCPUs (AMD EPYC).", "Together these used 15 vCPU-minutes."]}}